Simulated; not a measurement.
{"formula": "SrScPt2In", "space_group": "I-4m2", "property": "Bader charges", "method": {"name": "r²SCAN, with Bader's analysis of the density", "program": "our DFT code", "known_error": "In our tests on over 100 crystals, our DFT code's and VASP's mean charges of an element differed by 0.01 e in the median, and by about 0.3 e at most, in perchlorates, where our DFT code's match a calculation with all the electrons."}, "notes": ["A Bader charge is not an oxidation state: in a salt it's usually smaller, and in an alloy it also counts how the atoms share the space.", "Our own script averages the atoms' charges, and gives any maximum of the density on a bond between two like atoms of a non-metal or metalloid to those atoms.", "Electrons between the atoms, as in an electride, count as an atom's unless the density has a maximum there.", "The values leave out spin–orbit coupling."], "values": {"mean_charges_e": {"Sr": 1.41, "Sc": 1.58, "Pt": -1.59, "In": 0.2}, "mean_basin_volumes_Å3": {"Sr": 19.1, "Sc": 11.9, "Pt": 30.7, "In": 22.0}}, "structure": {"cell": {"a": 4.358, "c": 12.034}, "sites": [["Sr", "2a", 0, 0, 0], ["Sc", "2c", 0, 0.5, 0.25], ["Pt", "4e", 0, 0, 0.39], ["In", "2d", 0, 0.5, 0.75]], "relaxed_in": "r²SCAN", "starting_structure": "a calculated one from the Alexandria database"}, "ground_state": {"method": "r²SCAN", "program": "our DFT code", "energy_above_hull_meV_per_atom": 59, "magnetic_order": "none"}, "run_times": {"this_property": ["Our DFT code, r²SCAN single point with Bader charges (5 atoms, 800 k-points): 45 s on 4 vCPUs (Intel Xeon)."]}}